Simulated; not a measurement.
{"formula": "Fe8Si", "space_group": "I4/mmm", "property": "magnetic ground state among collinear orders", "method": {"name": "r²SCAN", "program": "dft", "known_error": "On metals of V to Ni other than oxides and halides in our tests, it told rightly whether a magnet has a net moment or is an antiferromagnet in 82 of 96, made strong magnets' net moments 14% too large on average, and gave moments to 13 of 22 that have no magnetic order. Its competing phases and elements may have used one too. Put on one zero, their energies agreed within 0.13 meV per atom in nine of ten, but about one magnetic run in fifty ended in another state."}, "notes": ["The moments are spins alone, and a site's is that within a sphere whose radius is about 0.4 of its atom's shortest bond.", "A label such as Fe1 counts that element's sites, in the structure's order.", "Moments that are too large can reverse the polarisation's sign, as they do in iron.", "r²SCAN puts the magnetic metals Cr, Fe and Co too low in energy beside many of their compounds, so one that has been made can seem unstable, most of all where that element is among its competing phases.", "In our tests r²SCAN made most magnetic metals' net moments too large, a few by over half. A weak moment can be several times too large, and even a large one may not be real."], "caution": "Some of these results are doubtful; see the notes after them.", "structure": {"cell": {"a": 7.33, "c": 3.929}, "sites": [["Fe", "8h", 0.3365, 0.3365, 0], ["Fe", "8i", 0.3289, 0, 0], ["Si", "2a", 0, 0, 0]], "relaxed_in": "r²SCAN", "starting_structure": "a calculated one from the Alexandria database"}, "values": {"magnetic_order": "ferromagnetic", "kind_of_order_is_decided_in_this_method": true, "net_moment_μB_per_formula_unit": 20.64, "magnetisation_T": 2.28, "site_moments_μB": {"Fe1": 2.65, "Fe2": 2.74, "Si": -0.13}, "spin_polarisation_at_fermi_level_percent": -38, "list_of_orders": [{"order": "parallel spins", "energy_meV_per_magnetic_atom": 0}, {"order": "spins opposed in none of the Fe1–Fe1 pairs at 2.40 Å, none of the Fe1–Fe2 pairs at 2.47 Å, half at 2.60 Å and half of the Fe1–Fe1 pairs at 2.66 Å", "energy_meV_per_magnetic_atom": 96}, {"order": "spins opposed in none of the Fe1–Fe1 pairs at 2.40 Å, all of the Fe1–Fe2 pairs at 2.47 Å, none at 2.60 Å and all of the Fe1–Fe1 pairs at 2.66 Å", "energy_meV_per_magnetic_atom": 216}, {"order": "spins opposed in all of the Fe1–Fe1 pairs at 2.40 Å, half of the Fe1–Fe2 pairs at 2.47 Å, half at 2.60 Å and all of the Fe1–Fe1 pairs at 2.66 Å", "energy_meV_per_magnetic_atom": 235}]}, "ground_state": {"method": "r²SCAN", "program": "dft", "energy_above_hull_meV_per_atom": 80}, "notes_on_the_results": {"notes": ["By their coarse meshes of k-points, the list's energies can be several meV off.", "The polarisation is averaged over about 0.1 eV, and is negative since it favours the minority spin.", "The crystal lies 80 meV per atom above another structure of this formula, one from our own calculations in space group C2/m.", "This is the lowest state found from 12 collinear starts. The list's distances and energies, per Fe, are from rougher runs with fewer k-points, on the structure relaxed from parallel spins. One opposed order ends in a cell of another shape, which differs from this one by a strain of up to 11%, and lies 157 meV per Fe above this state. That isn't a coupling of the spins. An order that turns over less often, as with two layers up and two down, or unevenly, as with one spin in four, lies closer to parallel spins, at +90 meV per Fe with the full k-points, but isn't counted as the best other state. The list leaves out further states, from +248 up."]}}